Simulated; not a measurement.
{"formula": "Li4MnWO6", "space_group": "C2", "property": "magnetic ground state among collinear orders", "method": {"name": "r²SCAN+U (U = 1.7 eV on Mn and 3 eV on W)", "program": "dft", "known_error": "On oxides and halides with a U in our tests, it told rightly whether a magnet has a net moment or is an antiferromagnet in 158 of 184, missed measured ordered moments by 0.3 μB on average, and gave an order to 10 of 11 that really have none. Its competing phases and elements may have used any of our builds. Put on one zero, their energies agreed within 0.13 meV per atom in nine of ten, but about one magnetic run in fifty ended in another state."}, "notes": ["The moments are spins alone, and a site's is that within a sphere whose radius is about 0.4 of its atom's shortest bond.", "A label such as O1 counts that element's sites, in the structure's order.", "The values with spin–orbit coupling rest on a further run, with no atom moved and the spins started along c. All the others leave it out.", "In our tests on oxides of divalent Mn or Ni, the gap in r²SCAN with a U was mostly too narrow, by up to 1.8 eV."], "caution": "Some of these results are doubtful; see the notes after them.", "structure": {"cell": {"a": 5.234, "b": 9.005, "c": 5.121, "beta": 110.54}, "sites": [["Li", "2a", 0, 0, 0], ["Li", "2a", 0, 0.3164, 0], ["Li", "2a", 0, 0.656, 0], ["Li", "2b", 0, 0.1585, 0.5], ["Mn", "2b", 0, 0.8263, 0.5], ["W", "2b", 0, 0.4919, 0.5], ["O", "4c", 0.2257, 0.4951, 0.2739], ["O", "4c", 0.2276, 0.3417, 0.7367], ["O", "4c", 0.2305, 0.6447, 0.7375]], "relaxed_in": "r²SCAN+U (U = 1.7 eV on Mn and 3 eV on W)", "starting_structure": "a calculated one from the Open Quantum Materials Database"}, "values": {"magnetic_order": "ferromagnetic", "kind_of_order_is_decided_in_this_method": false, "net_moment_μB_per_formula_unit": 5.0, "magnetisation_T": 0.52, "site_moments_μB": {"Mn": 4.16, "O1": 0.04, "O2": 0.04, "O3": 0.04}, "with_spin_orbit": {"sizes_of_spin_moments_μB": {"Mn": 4.16}, "net_spin_moment_μB_per_formula_unit": 5.0}, "without_it_on_the_same_k_points": {"sizes_of_spin_moments_μB": {"Mn": 4.16}, "net_spin_moment_μB_per_formula_unit": 5.0}, "list_of_orders": [{"order": "spins opposed in all of the Mn–Mn pairs at 5.12 Å and none at 5.21 Å", "energy_meV_per_magnetic_atom": -0.3}, {"order": "parallel spins", "energy_meV_per_magnetic_atom": 0}, {"order": "spins opposed in all of the Mn–Mn pairs at 5.12 Å and all at 5.21 Å", "energy_meV_per_magnetic_atom": 0.6}, {"order": "spins opposed in none of the Mn–Mn pairs at 5.12 Å and all at 5.21 Å", "energy_meV_per_magnetic_atom": 0.6}]}, "ground_state": {"method": "r²SCAN+U", "program": "dft", "energy_above_hull_meV_per_atom": 37}, "notes_on_the_results": {"notes": ["By their coarse meshes of k-points, the list's energies can be several meV off.", "The magnetic order is undecided, since the lowest states are too close to rank with confidence. One of them has opposed spins and no net moment, and the values are for another.", "No state is clearly lower than this one, of those found from six collinear starts. The list's distances and energies, per Mn, are from rougher runs with fewer k-points, on the structure relaxed from parallel spins. With the full k-points, and relaxed only where that promised a gain, the best other state lies 0.3 meV per Mn lower. That is so slight that parallel spins are shown by convention. In the rougher runs, an opposed order at +0.7 meV per Mn has a gap in r²SCAN+U that is 0.09 eV wider than parallel spins'. The list leaves out further states, from +0.7 up."]}}